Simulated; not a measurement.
{"formula": "Li2ZrF6", "space_group": "P-31m", "property": "the optical frequencies, with the atoms that move in each", "method": {"name": "lattice dynamics at Γ, starting from the crystal as relaxed in MS2", "program": "VASP 6.6.1", "run_in": "MS2", "as_run": ["VASP calculated the vibrations at Γ from displacements in MS2, for the relaxed crystal."], "in_general": "The harmonic frequencies at the zone centre of the primitive cell are calculated in the ground state's own method and magnetic order, for a metal or an insulator. They leave out the longitudinal shift, anharmonicity and the rest of the zone, so they can't show that a crystal is stable. Against 15 or more crystals' measurements, r²SCAN's and HSE06's highest frequency was typically 2 or 3% off, more if soft. Our DFT code gives the force constants, or VASP the forces on displaced atoms, from which our own scripts take them. The scripts impose the crystal's symmetry and the acoustic sum rule, and find the modes."}, "notes": ["VASP calculated the vibrations at Γ from displacements in MS2, for the relaxed crystal."], "values": {"lowest_optical_vibration_at_Γ_in_cm⁻¹": 162, "highest_vibration_at_Γ_without_the_longitudinal_shift_in_cm⁻¹": 578}, "structure": {"cell": {"a": 4.954, "c": 4.641}, "sites": [["Li", "2c", "1/3", "2/3", 0], ["Zr", "1b", 0, 0, 0.5], ["F", "6k", 0.3301, 0, 0.2429]], "relaxed_in": "MS2", "starting_structure": "a measured one from the Crystallography Open Database"}, "notes_on_the_results": {"notes": ["Optical vibrations at Γ in cm⁻¹, each with the element that has the largest share of its kinetic energy: 162 (69% F), 168 (×2, 100% F), 172 (×2, 76% F), 209 (86% F), 237 (×2, 91% F), 246 (×2, 100% F), 274 (100% F), 284 (86% Li), 296 (100% F), 321 (×2, 90% Li), 339 (75% Li), 390 (×2, 90% Li), 444 (×2, 72% F), 477 (×2, 91% F), 489 (54% F), 578 (100% F). In a polar crystal these are the transverse frequencies.", "Each element's frequency in cm⁻¹, if one of its atoms moved in every primitive cell, all in step, with the other atoms held, as a root mean square over sites and directions: Li 346, Zr 260 and F 315. The root mean square of all the frequencies at Γ, with the three acoustic ones as zero, is 317 cm⁻¹."]}, "run_times": {"this_calculation": ["VASP, MS2 forces in one displaced cell for Γ phonons, 8 runs (9 atoms, 5×5×5 k-mesh): 44 to 87 s each on 16 vCPUs, summing to 8.8 min."]}}